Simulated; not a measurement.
{"formula": "CsDyZnTe3", "space_group": "Cmcm", "property": "effective masses", "method": {"name": "r²SCAN+rVV10 without spin–orbit coupling or phonons, as the bare bands' conductivity masses, averaged over each edge's carriers at 300 K", "program": "Our DFT code and BoltzTraP2 26.3.1", "known_error": "We have no test with 4f electrons in the core, and in our tests against HSE06 with spin–orbit coupling, r²SCAN's mean masses were 8% off for the electrons of 12 semiconductors and 13% off for the holes of nine, which were mostly too light."}, "notes": ["A carrier's mass is the harmonic mean over directions.", "The distance to the next band is the least at one k-point, among the states within 0.1 eV of the edge.", "Spin–orbit coupling on its heavy atoms can change the masses markedly.", "Real 4f levels, which are left out, can lie within the gap, and then take the place of a band edge.", "Coordinates of k are in the reciprocal axes of the conventional cell.", "The remaining notes are on the crystal's structure and ground state.", "Dy is calculated as trivalent, with its 4f electrons held in the core, so their moment and levels are left out. Its PAW file is pslibrary's, regenerated with an added f projector that was set by agreement with VASP.", "The gap in r²SCAN+rVV10 is typically 20 to 30% too narrow, by our tests.", "With spin–orbit coupling a gap in r²SCAN+rVV10 is usually too narrow, so it needn't be nearer the real one than the gap without.", "The ground state's values with spin–orbit coupling are our DFT code's without it, plus the changes that VASP finds in r²SCAN, since our DFT code can't add it with our PAW files that hold 4f electrons in the core."], "caution": "Some of these results are doubtful; see the notes after them.", "structure": {"cell": {"a": 4.376, "b": 16.74, "c": 11.604}, "sites": [["Cs", "4c", 0, 0.2556, 0.25], ["Dy", "4a", 0, 0, 0], ["Zn", "4c", 0, 0.5402, 0.25], ["Te", "4c", 0, 0.9419, 0.25], ["Te", "8f", 0, 0.377, 0.557]], "relaxed_in": "r²SCAN+rVV10", "starting_structure": "a measured one from the Crystallography Open Database"}, "values": {"electron_mass_mₑ": 0.52, "electron_masses_by_direction_mₑ": {"along a": 0.21, "along c": 1.1, "along b": 5.3}, "electron_density_of_states_mass_mₑ": 1.2, "effective_density_of_conduction_states_at_300_K_per_cm3": 3.2e+19, "conduction_bottom_at": "zone-boundary point k = (0, 1, 0)", "distance_to_the_next_conduction_band_eV": 0.23, "hole_mass_mₑ": 0.45, "hole_masses_by_direction_mₑ": {"along a": 0.18, "along c": 1.3, "along b": 2.4}, "hole_density_of_states_mass_mₑ": 0.74, "effective_density_of_valence_states_at_300_K_per_cm3": 1.6e+19, "valence_top_at": "Γ", "distance_to_the_next_valence_band_eV": 0.11}, "ground_state": {"method": "r²SCAN+rVV10", "program": "our DFT code", "energy_above_hull_meV_per_atom": 0, "magnetic_order_without_4f_moments": "none"}, "notes_on_the_results": {"notes": ["The conduction band comes within 0.02 eV of its bottom at Γ too.", "HSE06 puts a band edge in another valley, so the masses may differ from these.", "The remaining notes are on the crystal's structure and ground state.", "The ground state's band edges weren't searched for again with spin–orbit coupling, so its gap with that may be too wide."]}, "run_times": {"this_property": ["Our DFT code, r²SCAN+rVV10 single point with band energies, 6 runs (12 atoms, 24 k-points): from 9 s (bands at 34 k-points) to 29 s (bands at 320 k-points) on 16 vCPUs (AMD EPYC), summing to 1.9 min.", "BoltzTraP2, band interpolation and Boltzmann transport (12 atoms, 6 bands, 636 irreducible k-points): 10 s on 4 vCPUs (Intel Xeon).", "Together these used 31 vCPU-minutes."]}}